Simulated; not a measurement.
{"formula": "Co3AuAl4", "space_group": "P4/mmm", "property": "electric field gradients and quadrupole couplings", "method": {"name": "r²SCAN", "program": "dft", "known_error": "These runs use the DFT code's usual PAW data, as the ground state did."}, "notes": ["The gradients are for atoms at rest. Vzz is the tensor's principal value of largest size. A coupling is the size of eQVzz/h, for the isotope's tabulated quadrupole moment Q (Stone, IAEA, INDC(NDS)-0833, 2021). A site's number counts its element's sites in the structure's order.", "Spin–orbit coupling is left out, which can move the gradients at and beside Au. In our tests it moved some heavy elements' by next to nothing, and Bi's in Bi₂Se₃ by over half.", "The gradients are those of the magnetic state, whose order, uneven filling of the orbitals or slight distortion can give a site a gradient or an asymmetry that the structure's symmetry forbids. Where it makes a site's atoms differ, the largest is given. An NQR line leaves out the hyperfine field of that order, which would split it.", "The remaining notes are on the crystal's structure and ground state.", "r²SCAN puts the magnetic metals Cr, Fe and Co too low in energy beside many of their compounds, so one that has been made can seem unstable, most of all where that element is among its competing phases.", "r²SCAN can give a metal moments that are too large, or that the real one lacks, and can choose the wrong order."], "caution": "Some of these results are doubtful; see the notes after them.", "values": {"sites": {"Co1": {"Vzz_1e21_V_per_m2": -0.14, "asymmetry": 0.0, "isotope": "59Co", "quadrupole_coupling_size_MHz": 1.45, "highest_NQR_line_MHz": 0.31}, "Co2": {"Vzz_1e21_V_per_m2": -2.22, "asymmetry": 0.0, "isotope": "59Co", "quadrupole_coupling_size_MHz": 22.5, "highest_NQR_line_MHz": 4.83}, "Co3": {"Vzz_1e21_V_per_m2": 4.74, "asymmetry": 0.0, "isotope": "59Co", "quadrupole_coupling_size_MHz": 48.2, "highest_NQR_line_MHz": 10.3}, "Au": {"Vzz_1e21_V_per_m2": 5.63, "asymmetry": 0.0, "Vzz_axis": "along c", "isotope": "197Au", "quadrupole_coupling_size_MHz": 74.4, "highest_NQR_line_MHz": 37.2}, "Al": {"Vzz_1e21_V_per_m2": -0.47, "asymmetry": 0.21, "isotope": "27Al", "quadrupole_coupling_size_MHz": 1.68, "highest_NQR_line_MHz": 0.499}}}, "structure": {"cell": {"a": 4.115, "c": 5.978}, "sites": [["Co", "1a", 0, 0, 0], ["Co", "1b", 0, 0, 0.5], ["Co", "1c", 0.5, 0.5, 0], ["Au", "1d", 0.5, 0.5, 0.5], ["Al", "4i", 0, 0.5, 0.2278]], "relaxed_in": "r²SCAN", "starting_structure": "a calculated one from the Alexandria database"}, "ground_state": {"method": "r²SCAN", "program": "dft", "energy_above_hull_meV_per_atom": 49, "magnetic_order": "ferromagnetic"}, "notes_on_the_results": {"notes": ["By Löwdin's projections in the DFT code, Au's d orbitals hold 9.52 electrons, and dxy + dx²−y² − (dxz + dyz)/2 − dz² is +0.01, with z along the axis of Vzz. These counts move charge from anions to cations, so they compare only between sites with like neighbours, and to about 0.03 electron. A positive imbalance makes Vzz more positive, but uneven p orbitals, which aren't counted, often outweigh it.", "The gradient at Au is less sure than the known error says. Those of linear gold(I) were 11 to 38% too small, and those of square-planar gold(III) up to 1.9 mm/s off, most of all where the measured one is near zero.", "At Co1, Co2, Co3 and Al, a coarser mesh of k-points may change the gradient by up to a quarter, or by 0.04 × 10²¹ V/m² where it is small."]}, "run_times": {"this_property": ["r²SCAN single point with electric field gradients (8 atoms, 3,920 k-points, spin-polarised): 2.1 min on 4 vCPUs (Intel Xeon).", "r²SCAN single point with electric field gradients on a coarser k-mesh as a check (8 atoms, 1,792 k-points, spin-polarised): 2.0 min on 4 vCPUs (Intel Xeon).", "r²SCAN single point (8 atoms, 864 k-points, spin-polarised): 73 s on 4 vCPUs (Intel Xeon).", "Together these used 21 vCPU-minutes."]}}